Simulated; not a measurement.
{"formula": "TiAl3", "space_group": "I4/mmm", "property": "barrier to an atom's migration", "of": {"atom": "Al", "mechanism": "vacancy", "path": "the easiest that leads in all three directions"}, "method": {"name": "r²SCAN in a supercell, on paths from nudged elastic bands in the learned potential PET-MAD", "program": "The DFT code, with UPET 0.3.1 and ASE 3.30 for the paths"}, "notes": ["The barrier is the least energy, above the lowest form of one isolated vacancy, at which the hops that were found join into one network in three directions. The energy to make the vacancy, its binding to other defects, and zero-point motion are left out.", "The supercell has 80 atoms and repeats every 8.6 Å, with the crystal's lattice held. The vacancy is neutral, since the crystal is a metal.", "The potential's own values and the size corrections come from structures that the learned potential PET-MAD relaxed and DFT didn't. The potential was trained on r²SCAN.", "Each energy has its own size correction, for the strain between the defect and its periodic copies, which the potential finds in a cell of 320 atoms.", "An element's sites are numbered in the order in which the structure lists them.", "Fixed settings of the search for hops, unless a run says otherwise: BFGS relaxes the defect's forms to 0.015 eV/Å or for 150 steps, whichever comes first. A band starts with 5 to 9 images between its ends, and has springs of 1 eV/Å² and the improved tangent. FIRE moves it to 0.3 eV/Å or for 25 steps, and then, with its top image climbing and looser limits for the others, to 0.04 eV/Å or for 80 steps. A band that passes a resting place is split there. A top image that hasn't settled is then moved on its own, by BFGS. A hop is given up if its ends relax to other places, if over 0.12 eV/Å is left on its top image, or if an atom jumps over 2.2 Å between images. In a larger cell BFGS relaxes each form and saddle to 0.01 eV/Å or for 110 steps, with a saddle kept from moving along its band. Any band still running 120 minutes into the search is stopped, and so is any relaxation at 180 minutes.", "Fixed settings of DFT's correction of a hop: it takes up to 10 quasi-Newton steps, which start from the potential's force constants and move no atom over 0.2 Å. They end once the next is predicted to change the energy by under 0.02 eV, or 0.06 after the last that is allowed, and that change is added. A saddle whose first forces reach 0.15 eV/Å (rms) is also tested by a step off it."], "caution": "Some of these results are doubtful; see the notes after them.", "values": {"barrier_in_all_three_directions_eV": 1.71, "hops_calculated_in_DFT": [{"between": "Al1 and Al4", "length_Å": 2.85, "direction": "in the ac plane", "saddle_above_the_lowest_form_eV": 1.35}, {"between": "Al4 and Al5", "length_Å": 2.82, "direction": "in the ac plane", "saddle_above_the_lowest_form_eV": 1.42}, {"between": "Al3 and Al5", "length_Å": 2.88, "direction": "in the bc plane", "saddle_above_the_lowest_form_eV": 1.63}, {"between": "Al3 and Al2", "length_Å": 2.85, "direction": "in the bc plane", "saddle_above_the_lowest_form_eV": 1.71}], "neighbours_of_the_moving_atom": {"at_the_limiting_saddle": "3 Al at 2.47 to 2.83 Å and 2 Ti at 2.64 Å", "nearest_other_atom_there": "Ti at 3.18 Å", "nearest_Al_there_had_they_not_moved": "2.29 to 2.86 Å", "nearest_Al_when_it_is_on_its_lattice_site": "8 at 2.72 to 2.85 Å"}, "size_correction_in_the_barrier_eV": -0.02, "by_the_learned_potential_alone": {"barrier_in_all_three_directions_eV": 1.79, "energies_along_the_limiting_hop_without_size_correction_eV": [0.65, 0.95, 1.51, 1.8, 1.6, 1.15, 0.89], "limiting_hop_bows_by_Å": 0.2}}, "structure": {"cell": {"a": 3.853, "c": 33.607}, "sites": [["Ti", "4e", 0, 0, 0.0583], ["Ti", "4e", 0, 0, 0.3136], ["Al", "4c", 0, 0.5, 0], ["Al", "4d", 0, 0.5, 0.25], ["Al", "4e", 0, 0, 0.1873], ["Al", "4e", 0, 0, 0.4377], ["Al", "8g", 0, 0.5, 0.1236]], "relaxed_in": "r²SCAN", "starting_structure": "a calculated one from the Materials Cloud three-dimensional crystals database, as copied in the data set Massive Atomic Diversity"}, "ground_state": {"method": "r²SCAN", "program": "dft", "energy_above_hull_meV_per_atom": 0, "magnetic_order": "none"}, "notes_on_the_results": {"notes": ["As the potential relaxes it, without DFT, the vacancy is lowest at Al1. It is 0.17 eV higher at Al4, 0.68 eV higher at Al3, 0.74 eV higher at Al5 and 0.89 eV higher at Al2.", "For the vacancy, DFT's energy is that of a structure which the potential relaxed and DFT didn't, since DFT's forces on it were already small. Only hops between Al's own sites were tried, though in an alloy a path through another element's may be lower.", "On the potential's vacancy and saddle, r²SCAN found forces of 0.06 eV/Å (rms). Relaxing the saddle in r²SCAN moved atoms by up to 0.09 Å. That took 1 step for the saddle.", "The easiest path, which crosses the crystal in the ab plane, takes 0.92 eV, by a calculation that rests partly on structures which only the potential relaxed.", "In the supercell the potential has 0.94 eV for the saddle that limits its own easiest path, and on the same structures, with no atom moved, a second potential, PET-OMat, has 1.04 eV.", "The search follows a limited number of forms and hops, and can miss a lower path. Of 15 candidate hops, 7 were followed to a saddle."]}, "run_times": {"this_property": ["The learned potential PET-MAD, relaxations and nudged elastic bands for a vacancy's hops (79 atoms, at least 7 paths, minima and saddles relaxed again with 319 atoms): 4.3 min on 16 vCPUs (AMD EPYC).", "The learned potential PET-MAD, finite-difference Hessian to precondition DFT's steps, 5 runs (79 atoms): 77 s to 1.7 min each on 4 vCPUs (AMD EPYC), summing to 8.0 min.", "r²SCAN single point, 9 runs (79 atoms, 50 k-points): 63 s to 4.3 min each on 16 vCPUs, summing to 27 min.", "Together these used 8.8 vCPU-hours."]}}